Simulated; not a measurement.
{"formula": "Ba2LaRuO6", "space_group": "C2/m", "property": "dielectric response", "method": {"name": "r²SCAN finite displacements for the vibrations and the Born charges, by forces and Berry phases, and HSE06 perturbation theory for the electronic permittivity, at 0 K, in its magnetic order and averaged over that order's domains", "program": "dft", "known_error": "In our tests of this method on magnetic insulators in which HSE06 gave a value, most of them with a U, the electronic permittivity was typically 5% from the measured one (12 crystals, whose mean errors reached 10%), and the static one typically 7% (15, many measured at room temperature, whose mean errors reached 21%), but no tested crystal had a moment on a 4d or 5d metal."}, "notes": ["The indices and the reflectance, at normal incidence, hold well below the gap and above the vibrations, and the polarisability is by Clausius and Mossotti's relation. A single permittivity is a mean over directions, and the single index and the reflectance follow from the mean electronic permittivity. The principal indices are listed lowest first, and the birefringence is their spread.", "Tensors have x along a and y in the plane of a and b, and a Born tensor is that of the atom at its site's listed position, with a row for each direction of the field. An element's sites are numbered in the structure's order.", "The listed frequencies are harmonic, at Γ and transverse, with each degenerate set given once. Stability away from Γ wasn't calculated.", "The remaining notes are on the crystal's structure and ground state.", "r²SCAN can choose the wrong magnetic order, or give one to a crystal that really has none."], "caution": "Some of these results are doubtful; see the notes after them.", "structure": {"cell": {"a": 10.446, "b": 6.027, "c": 6.098, "beta": 125.24}, "sites": [["Ba", "4i", 0.2477, 0, 0.7443], ["La", "2a", 0, 0, 0], ["Ru", "2d", 0, 0.5, 0.5], ["O", "4i", 0.2738, 0, 0.2219], ["O", "8j", 0.0278, 0.2709, 0.3029]], "relaxed_in": "r²SCAN", "starting_structure": "a measured one from the Crystallography Open Database"}, "values": {"static_permittivity": 28.3, "electronic_permittivity": 5.0, "ionic_permittivity": 23.3, "refractive_index": 2.24, "principal_refractive_indices": [2.23, 2.237, 2.242], "birefringence": 0.012, "reflectance_below_the_gap": 0.146, "electronic_polarisability_Å3_per_formula_unit": 21.4, "static_permittivity_tensor": [[28.1, 0, 0.9], [0, 30.4, 0], [0.9, 0, 26.6]], "electronic_permittivity_tensor": [[5.02, 0, 0.01], [0, 4.97, 0], [0.01, 0, 5.02]], "born_charges_e": [{"site": "Ba", "mean": 2.71, "tensor": [[2.69, 0, 0], [0, 2.71, 0], [-0.1, 0, 2.73]]}, {"site": "La", "mean": 5.49, "tensor": [[5.45, 0, -0.48], [0, 5.39, 0], [0.4, 0, 5.63]]}, {"site": "Ru", "mean": 6.23, "tensor": [[6.27, 0, 0.06], [0, 6.23, 0], [-0.01, 0, 6.17]]}, {"site": "O1", "mean": -2.85, "tensor": [[-3.71, 0, -1.55], [0, -1.69, 0], [-1.65, 0, -3.17]]}, {"site": "O2", "mean": -2.86, "tensor": [[-2.42, 1.07, 0.88], [1.05, -3.42, -1.3], [0.78, -1.24, -2.73]]}], "infrared_active_frequencies_cm-1": [98, 102, 113, 175, 177, 181, 227, 241, 262, 337, 342, 345, 487, 488, 496], "permittivity_that_each_adds": [3.62, 2.97, 1.91, 2.94, 2.95, 3.29, 0.02, 0.06, 0.04, 0.61, 0.66, 0.74, 1.22, 1.19, 1.11], "other_optical_frequencies_cm-1": [44, 53, 95, 95, 101, 143, 344, 349, 357, 518, 523, 741], "highest_polar_longitudinal_frequency_cm-1": 697}, "ground_state": {"method": "r²SCAN", "program": "dft", "energy_above_hull_meV_per_atom": 0, "magnetic_order": "antiferromagnetic"}, "notes_on_the_results": {"notes": ["Perturbation theory here doesn't take r²SCAN with spin, so the electronic permittivity is HSE06's, on the same structure. The field's k-mesh was a little too coarse. So HSE06's response is corrected by half of the change that PBEsol+U shows from that mesh to a converged one, since HSE06's electronic permittivity changed by about that share in our tests. Uncorrected, the mean electronic permittivity is 4.96.", "Of the 23.3 that the ions add to the mean permittivity, 3.62 comes from the vibration at 98 cm⁻¹ (kinetic energy 54% Ba, 21% O, 14% Ru and 11% La), 3.29 from that at 181 cm⁻¹ (59% La and 32% O) and 2.97 from that at 102 cm⁻¹ (54% Ba, 19% O, 14% Ru and 13% La). The polar vibrations' mean frequency, weighted by what each adds and taken over inverse squares, is 143 cm⁻¹.", "The lowest optical vibration's kinetic energy is 100% O, and the highest one's 100% O.", "Where the gap without exact exchange is narrow or closed, as it is here, HSE06's electronic permittivity can be far off.", "The structure's symmetry forbids piezoelectricity.", "For comparison, the crystal was relaxed again and calculated wholly in PBEsol, with a U of 3.5 eV on Ru. Its volume there is 2.3% smaller. That gives a mean electronic permittivity of 6.08 and a static one of 28.2, with the lowest vibration at 54 cm⁻¹. That relaxation, and any run in PBEsol with phonons or Berry phases, count in this record's times, but not in its values.", "The remaining notes are on the crystal's structure and ground state.", "The crystal's relaxation began in space group P-1 with 10 atoms in the primitive cell, and ended within 0.03 Å of the higher symmetry of space group C2/m.", "Without a U, the gap in r²SCAN of a compound with moments on an open d shell can be several times too narrow.", "The ground state leaves out spin–orbit coupling, which is strong on Ru, and can change or remove the moments, and with them the order and any gap."]}, "run_times": {"this_property": ["r²SCAN finite-difference Γ-point phonons with their ground state (20 atoms, 72 k-points, spin-polarised): 34 min on 16 vCPUs (AMD EPYC).", "r²SCAN single point with Berry-phase polarisation, 31 runs (20 atoms, 180 k-points, spin-polarised): 2.5 to 4.7 min each on 16 vCPUs (AMD EPYC), summing to 1.9 h.", "HSE06 single point (20 atoms, 24 k-points, spin-polarised): 35 s on 16 vCPUs (AMD EPYC).", "HSE06 DFPT permittivity and Born charges with their ground state (20 atoms, 24 k-points, spin-polarised): 25 min on 32 vCPUs (AMD EPYC).", "PBEsol+U single point (20 atoms, 36 k-points, spin-polarised): 18 s on 4 vCPUs (AMD EPYC).", "PBEsol+U single point (20 atoms, 108 k-points, spin-polarised): 17 s on 16 vCPUs (AMD EPYC).", "PBEsol+U single point with band energies, 6 runs (20 atoms, spin-polarised): from 17 s (108 k-points, bands at 15 k-points) to 40 s (108 k-points, bands at 140 k-points) on 16 vCPUs (AMD EPYC), summing to 2.5 min.", "PBEsol+U DFPT permittivity and Born charges with their ground state (20 atoms, 24 k-points, spin-polarised): 1.9 min on 16 vCPUs (AMD EPYC).", "PBEsol+U DFPT permittivity and Born charges with their ground state (20 atoms, 72 k-points, 288-point k-mesh for the field's response in a reduced basis, spin-polarised): 5.2 min on 32 vCPUs (AMD EPYC).", "PBEsol+U relaxation, 2 runs (20 atoms, spin-polarised): 16 s (36 k-points, 6 steps) and 19 s (120 k-points, 2 steps) on 16 vCPUs (AMD EPYC).", "PBEsol+U DFPT Γ-point phonons, permittivity and Born charges with their ground state (20 atoms, 72 k-points, 288-point k-mesh for the field's response in a reduced basis, spin-polarised): 20 min on 32 vCPUs (AMD EPYC).", "Together these used 68 vCPU-hours."]}}